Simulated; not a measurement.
{"formula": "MnPdPtCu", "space_group": "F-43m", "property": "orbital make-up of the electronic states", "method": {"name": "r²SCAN, with Löwdin's projections of the states", "program": "our DFT code", "known_error": "In our tests on 61 crystals, our DFT code and VASP agreed within 0.05 eV on a centre and 1 point on a share nine times in ten, but another choice of orbitals often changes a share by 10 to 60% of itself, and typically moves a centre by 0.1 eV, or by 0.3 for an early metal's d and 0.7 for a metal's p."}, "notes": ["Our DFT code projects the states on free atoms' orbitals, made orthogonal by Löwdin's method, and our own script averages over energy, so counts and shares are approximate.", "A shell's centre is the mean energy of the middle 80% of its filled states, over all its element's atoms, and its marks are the means around their 10% and 90% points. Its count includes its share of the bonds, so a formally empty shell has one too.", "Energies are from the Fermi level, and states are counted down to −12 eV. A shell may have gaps between its marks, so its centre is a mean and needn't be a level. Weight in a distant band can pull a mark far out, and the centre too.", "Densities of states are of both spins, and are converged to about 5%, except beside narrow peaks and in dips. Those at the Fermi level are averaged over about 0.1 eV, so beside a steep edge they take in its tail.", "These states are calculated without spin–orbit coupling, which would split Pt 5d.", "The remaining notes are on the crystal's structure and ground state.", "r²SCAN can give a metal moments that are too large, or that the real one lacks, and can choose the wrong order."], "caution": "Some of these results are doubtful; see the notes after them.", "structure": {"cell": {"a": 6.082}, "sites": [["Mn", "4a", 0, 0, 0], ["Pd", "4c", 0.25, 0.25, 0.25], ["Pt", "4d", 0.75, 0.75, 0.75], ["Cu", "4b", 0.5, 0.5, 0.5]], "relaxed_in": "r²SCAN", "starting_structure": "a calculated one from the Alexandria database"}, "values": {"filled_shells": {"Mn 3d": {"electrons_per_atom": 5.4, "centre_eV": -3.05, "lower_mark_eV": -5.0, "upper_mark_eV": -1.2}, "Pd 4d": {"electrons_per_atom": 9.4, "centre_eV": -3.11, "lower_mark_eV": -5.1, "upper_mark_eV": -1.2}, "Pt 5d": {"electrons_per_atom": 9.2, "centre_eV": -3.3, "lower_mark_eV": -5.2, "upper_mark_eV": -1.1}, "Cu 3d": {"electrons_per_atom": 9.8, "centre_eV": -2.3, "lower_mark_eV": -4.2, "upper_mark_eV": -1.1}}, "states_at_the_fermi_level_per_eV_per_atom": 0.22, "mean_states_per_eV_per_atom_in_ranges_from_the_fermi_level": {"−1.5 to 0 eV": 1.06, "−0.3 to 0 eV": 0.25, "0 to 0.3 eV": 0.24, "0 to 1.5 eV": 0.37}, "shares_at_the_fermi_level_percent": {"Mn 3d": 19, "Pt 5d": 14, "Pd 4d": 14, "Cu 3d": 10, "the rest": 42}, "states_at_the_fermi_level_per_eV_per_atom_of_its_element": {"Mn 3d": 0.17, "Pd 4d": 0.12, "Pt 5d": 0.13, "Cu 3d": 0.091}}, "ground_state": {"method": "r²SCAN", "program": "our DFT code", "energy_above_hull_meV_per_atom": 33, "magnetic_order": "antiferromagnetic"}, "notes_on_the_results": {"notes": ["Within 1.5 eV of the Fermi level the density of states, per eV and atom and averaged over about 0.1 eV, is highest (2.07) at the lower end of that range. Within 1.5 eV of the Fermi level it is lowest (0.21) at +0.05 eV.", "The rest of the states lies in shells that aren't named, such as most elements' outer s, or in no orbital, as between the atoms. At the Fermi level it is so large that the named shells are a poor description. Most metals' empty p shells aren't projected on, so their neighbours' counts and shares take in part of that weight.", "The remaining notes are on the crystal's structure and ground state.", "A non-collinear magnetic order, of which none was calculated, is likely to be lower.", "In its magnetic order, a distortion shifts atoms by up to 0.01 Å, which is averaged out in the structure that is given."]}, "run_times": {"this_property": ["Our DFT code, r²SCAN single point with density of states (16 atoms, 10×10×10 k-mesh, 18×18×18 k-mesh for the density of states, spin-polarised): 5.7 min on 16 vCPUs (AMD EPYC)."]}}